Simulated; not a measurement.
{"series": "CHCHCHC*, on the clean faces of conductors", "what_changes": "the face", "about": "These values are gathered from the members' own records, and the series may have further members that aren't given here. A pair of members is compared in the methods that have both. The methods disagree on it if two put it in opposite orders, each by more than any stated margin, and it's otherwise too close to tell if one is within that margin. Signs are counted likewise. A percentage is null where the mean size is within the margin. Agreement between methods doesn't show that they're right.", "quantities": [{"quantity": "the energy of 4 CH4(g) → CHCHCHC* + 6.5 H2(g), in eV", "methods_and_checks": ["Plane-wave PAW DFT. rev-vdW-DF2 made the structures and vibrations, from starts that learned potentials proposed, and r²SCAN+rVV10, optB88-vdW and RPBE are single points on those structures. optB88-vdW is close kin to rev-vdW-DF2, so their agreement shows little, and RPBE has no dispersion, so it binds large fragments too weakly. A star marks what is adsorbed. Each fragment is alone in its cell on a clean face, where a film that grows is crowded and rough. Energies are electronic, with no zero-point energy unless they say so. Against 9 binding energies of H, O and small molecules on Ru, Rh and Ir, derived from measurements, the mean absolute error was 0.33 eV (29% of the mean size) in rev-vdW-DF2, 0.49 (43%) in r²SCAN+rVV10, 0.33 (29%) in optB88-vdW and 0.29 (25%) in RPBE. In rev-vdW-DF2, all of them were too strong. RPBE's error is mostly that of NH₃ and two alkanes, which it binds too weakly or not at all. In rev-vdW-DF2, 7 differences between them of over 0.2 eV (0.61 on average) were 25% off, and 100% had the right sign. So rev-vdW-DF2 missed our pass mark (0.2 eV and 25%, with differences under 50% off and 85% right in sign). Trends between faces are barely tested. No measured case had a halogen, a precursor or a large ligand, or was on Mo or a compound."], "members": [{"member": "Al₃Sc(111)", "rev-vdW-DF2": 4.29, "r²SCAN+rVV10": 4.84, "optB88-vdW": 4.17, "RPBE": 5.6}, {"member": "Al₃Ti(110)", "rev-vdW-DF2": 4.52, "r²SCAN+rVV10": 5.16, "optB88-vdW": 4.38, "RPBE": 5.69}, {"member": "C49-TiSi₂(021)", "rev-vdW-DF2": 4.3, "r²SCAN+rVV10": 4.93, "optB88-vdW": 4.35, "RPBE": 5.81}, {"member": "C54-TiSi₂(111)", "note": "It moves an atom of the slab by 0.76 Å, so it doesn't simply lie on the face as that was cut.", "rev-vdW-DF2": 4.61, "r²SCAN+rVV10": 5.27, "optB88-vdW": 4.59, "RPBE": 5.98}, {"member": "C54-TiSi₂(131)", "rev-vdW-DF2": 3.51, "r²SCAN+rVV10": 4.02, "optB88-vdW": 3.51, "RPBE": 4.95}, {"member": "Co(0001)", "rev-vdW-DF2": 4.13, "r²SCAN+rVV10": 5.07, "optB88-vdW": 4.29, "RPBE": 5.85}, {"member": "CoSi(100)", "rev-vdW-DF2": 4.35, "r²SCAN+rVV10": 4.73, "optB88-vdW": 4.41, "RPBE": 5.91}, {"member": "CoSi₂(111)", "rev-vdW-DF2": 5.08, "r²SCAN+rVV10": 5.49, "optB88-vdW": 5.06, "RPBE": 6.24}, {"member": "CsCl-type RuSi(110)", "rev-vdW-DF2": 5.06, "r²SCAN+rVV10": 5.59, "optB88-vdW": 5.11, "RPBE": 6.62}, {"member": "Cu(111)", "rev-vdW-DF2": 6.36, "r²SCAN+rVV10": 6.72, "optB88-vdW": 6.33, "RPBE": 7.59}, {"member": "HfSi(210)", "rev-vdW-DF2": 4.04, "r²SCAN+rVV10": 4.61, "optB88-vdW": 4.08, "RPBE": 5.49}, {"member": "Ir(100)", "rev-vdW-DF2": 3.14, "r²SCAN+rVV10": 3.43, "optB88-vdW": 3.33, "RPBE": 4.61}, {"member": "Ir(111)", "rev-vdW-DF2": 3.54, "r²SCAN+rVV10": 3.82, "optB88-vdW": 3.73, "RPBE": 5.04}, {"member": "Ir(211)", "rev-vdW-DF2": 3.04, "r²SCAN+rVV10": 3.25, "optB88-vdW": 3.19, "RPBE": 4.49}, {"member": "IrAl(110)", "rev-vdW-DF2": 4.8, "r²SCAN+rVV10": 5.3, "optB88-vdW": 4.86, "RPBE": 6.03}, {"member": "Mo(110)", "rev-vdW-DF2": 2.58, "r²SCAN+rVV10": 2.95, "optB88-vdW": 2.68, "RPBE": 4.0}, {"member": "Mo₃Si(110)", "rev-vdW-DF2": 4.35, "r²SCAN+rVV10": 4.98, "optB88-vdW": 4.36, "RPBE": 5.71}, {"member": "NbSi₂(10-12)", "rev-vdW-DF2": 3.68, "r²SCAN+rVV10": 4.21, "optB88-vdW": 3.68, "RPBE": 5.13}, {"member": "Ni(111)", "rev-vdW-DF2": 4.31, "r²SCAN+rVV10": 4.82, "optB88-vdW": 4.44, "RPBE": 5.91}, {"member": "NiAl(110)", "rev-vdW-DF2": 5.3, "r²SCAN+rVV10": 5.76, "optB88-vdW": 5.29, "RPBE": 6.59}, {"member": "NiSi(010)", "note": "It moves an atom of the slab by 1.03 Å, so it doesn't simply lie on the face as that was cut.", "rev-vdW-DF2": 3.82, "r²SCAN+rVV10": 4.17, "optB88-vdW": 3.8, "RPBE": 5.15}, {"member": "Ni₂Al₃(10-11)", "rev-vdW-DF2": 3.77, "r²SCAN+rVV10": 4.24, "optB88-vdW": 3.64, "RPBE": 4.87}, {"member": "Pt(111)", "rev-vdW-DF2": 4.12, "r²SCAN+rVV10": 4.37, "optB88-vdW": 4.18, "RPBE": 5.52}, {"member": "Rh(100)", "rev-vdW-DF2": 3.4, "r²SCAN+rVV10": 3.7, "optB88-vdW": 3.56, "RPBE": 4.92}, {"member": "Rh(111)", "rev-vdW-DF2": 3.7, "r²SCAN+rVV10": 4.01, "optB88-vdW": 3.88, "RPBE": 5.26}, {"member": "Rh(211)", "rev-vdW-DF2": 3.23, "r²SCAN+rVV10": 3.54, "optB88-vdW": 3.36, "RPBE": 4.85}, {"member": "RhAl(110)", "rev-vdW-DF2": 5.27, "r²SCAN+rVV10": 5.81, "optB88-vdW": 5.32, "RPBE": 6.55}, {"member": "Ru(0001)", "rev-vdW-DF2": 3.01, "r²SCAN+rVV10": 3.36, "optB88-vdW": 3.21, "RPBE": 4.56}, {"member": "Ru(10-11)", "rev-vdW-DF2": 2.57, "r²SCAN+rVV10": 2.9, "optB88-vdW": 2.81, "RPBE": 4.15}, {"member": "RuAl(100)", "rev-vdW-DF2": 5.48, "r²SCAN+rVV10": 6.24, "optB88-vdW": 5.33, "RPBE": 6.48}, {"member": "RuAl(110)", "rev-vdW-DF2": 3.97, "r²SCAN+rVV10": 4.36, "optB88-vdW": 4.04, "RPBE": 5.27}, {"member": "TiN(100)", "rev-vdW-DF2": 6.15, "r²SCAN+rVV10": 6.61, "optB88-vdW": 6.01, "RPBE": 7.33}, {"member": "TiSi(210)", "rev-vdW-DF2": 3.94, "r²SCAN+rVV10": 4.56, "optB88-vdW": 3.99, "RPBE": 5.46}, {"member": "W(110)", "rev-vdW-DF2": 2.22, "r²SCAN+rVV10": 2.39, "optB88-vdW": 2.4, "RPBE": 3.59}, {"member": "ZrSi₂(021)", "rev-vdW-DF2": 4.2, "r²SCAN+rVV10": 4.83, "optB88-vdW": 4.22, "RPBE": 5.65}, {"member": "hexagonal MoSi₂(10-11)", "rev-vdW-DF2": 4.3, "r²SCAN+rVV10": 4.78, "optB88-vdW": 4.36, "RPBE": 5.67}, {"member": "tetragonal MoSi₂(110)", "rev-vdW-DF2": 3.82, "r²SCAN+rVV10": 4.27, "optB88-vdW": 3.85, "RPBE": 5.29}, {"member": "tetragonal MoSi₂(112)", "rev-vdW-DF2": 4.34, "r²SCAN+rVV10": 4.85, "optB88-vdW": 4.28, "RPBE": 5.55}, {"member": "tetragonal WSi₂(112)", "rev-vdW-DF2": 4.29, "r²SCAN+rVV10": 4.77, "optB88-vdW": 4.25, "RPBE": 5.51}, {"member": "γ-TiAl(110)", "rev-vdW-DF2": 3.75, "r²SCAN+rVV10": 4.31, "optB88-vdW": 3.74, "RPBE": 5.2}, {"member": "η₂-CuAl(001)", "rev-vdW-DF2": 5.22, "r²SCAN+rVV10": 5.84, "optB88-vdW": 5.02, "RPBE": 6.23}, {"member": "θ-CuAl₂(001)", "rev-vdW-DF2": 4.71, "r²SCAN+rVV10": 5.19, "optB88-vdW": 4.61, "RPBE": 5.87}, {"member": "θ-CuAl₂(101)", "rev-vdW-DF2": 5.41, "r²SCAN+rVV10": 5.98, "optB88-vdW": 5.25, "RPBE": 6.73}], "agreement": {"margin": 0.05, "all methods but RPBE": {"on_each_member's_sign": {"agree": 43, "disagree": 0}, "on_each_pair's_order": {"agree": 812, "disagree": 34, "too_close_to_tell": 57}}, "all methods": {"on_each_member's_sign": {"agree": 43, "disagree": 0}, "on_each_pair's_order": {"agree": 793, "disagree": 46, "too_close_to_tell": 64}}, "r²SCAN+rVV10 against rev-vdW-DF2": {"on_each_member's_sign": {"agree": 43, "disagree": 0}, "on_each_pair's_order": {"agree": 834, "disagree": 17, "too_close_to_tell": 52}, "mean_difference": 0.473, "mean_absolute_difference_as_percent_of_the_mean_size": 11.3, "mean_absolute_difference_in_changes_between_members_as_percent_of_their_mean_size": 16.9}, "optB88-vdW against rev-vdW-DF2": {"on_each_member's_sign": {"agree": 43, "disagree": 0}, "on_each_pair's_order": {"agree": 835, "disagree": 8, "too_close_to_tell": 60}, "mean_difference": 0.0295, "mean_absolute_difference_as_percent_of_the_mean_size": 2.2, "mean_absolute_difference_in_changes_between_members_as_percent_of_their_mean_size": 12.5}, "RPBE against rev-vdW-DF2": {"on_each_member's_sign": {"agree": 43, "disagree": 0}, "on_each_pair's_order": {"agree": 814, "disagree": 24, "too_close_to_tell": 65}, "mean_difference": 1.38, "mean_absolute_difference_as_percent_of_the_mean_size": 33.0, "mean_absolute_difference_in_changes_between_members_as_percent_of_their_mean_size": 18.8}}}]}